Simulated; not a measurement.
{"formula": "HfH2Se", "space_group": "R3m", "property": "band gap", "method": {"name": "HSE06, without phonons or spin–orbit coupling, but for the values that name the coupling", "program": "dft", "known_error": "In our tests on 150 semiconductors to which it gave 1 to 4 eV, HSE06 missed the measured gap by 0.3 eV on average, and was up to about 1 eV too narrow in ionic ones."}, "notes": ["HSE06's band edges were sought on its k-mesh, at points where the ground state's bands lie at or near their edges, and where its own levels pointed to a narrower gap. So a place that symmetry doesn't fix is usually taken from those bands, and is only rough.", "The change that spin–orbit coupling makes to the gap is from HSE06 made self-consistent with it.", "In our tests on 16 gaps under 4 eV, HSE06 with the coupling was 0.2 eV narrower than measured on average, and it can be 1 eV narrower in an ionic crystal.", "Coordinates of k are in the reciprocal axes of the conventional cell."], "structure": {"cell": {"a": 3.474, "c": 13.732}, "sites": [["Hf", "3a", 0, 0, 0], ["H", "3a", 0, 0, 0.3126], ["H", "3a", 0, 0, 0.6118], ["Se", "3a", 0, 0, 0.7974]], "relaxed_in": "r²SCAN", "starting_structure": "a calculated one from the Open Quantum Materials Database"}, "values": {"band_gap_eV": 1.15, "gap_type": "indirect", "valence_top_at": "near k = (0.03, 0.01, 1.47)", "conduction_bottom_at": "near k = (0.12, 0.12, 1.5)", "least_direct_gap_eV": 1.32, "least_direct_gap_at": "Γ", "band_gap_with_spin_orbit_eV": 1.02, "least_direct_gap_with_spin_orbit_eV": 1.26}, "ground_state": {"method": "r²SCAN", "program": "dft", "energy_above_hull_meV_per_atom": 0, "band_gap_eV": 0.82, "band_gap_with_spin_orbit_eV": 0.69, "magnetic_order": "none"}, "run_times": {"this_property": ["HSE06 single point with band energies, 2 runs (4 atoms): 8 s (108 k-points, bands at 3 k-points) and 23 s (320 k-points, bands at 4 k-points) on 16 vCPUs (Intel Xeon).", "HSE06+SOC single point with band energies (4 atoms, 108 k-points, bands at 3 k-points): 67 s on 16 vCPUs (AMD EPYC).", "Together these used 26 vCPU-minutes."]}}